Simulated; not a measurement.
{"formula": "WMo3Se4S4", "space_group": "P-6m2", "property": "electric field gradients and quadrupole couplings", "method": {"name": "r²SCAN+rVV10", "program": "dft", "known_error": "In our tests on 74 crystals, 83 quadrupole couplings of various elements lay typically 10% from the measured ones, and within 25% four times in five, though small ones can be far off."}, "notes": ["The gradients are for atoms at rest. Vzz is the tensor's principal value of largest size. A coupling is the size of eQVzz/h, for the isotope's tabulated quadrupole moment Q (Stone, IAEA, INDC(NDS)-0833, 2021). A site's number counts its element's sites in the structure's order.", "Spin–orbit coupling is left out, which can move the gradients at and beside W. In our tests it moved some heavy elements' by next to nothing, and Bi's in Bi₂Se₃ by over half.", "We haven't compared a gradient at W with measurement, so the known error doesn't cover it.", "The remaining notes are on the crystal's structure and ground state.", "With spin–orbit coupling a gap in r²SCAN+rVV10 is usually too narrow, so it needn't be nearer the real one than the gap without."], "caution": "The crystal's structure or ground state is in some doubt; see the notes after the results.", "values": {"sites": {"W": {"Vzz_1e21_V_per_m2": -15.1, "asymmetry": 0.0}, "Mo1": {"Vzz_1e21_V_per_m2": -5.99, "asymmetry": 0.0, "isotope": "95Mo", "quadrupole_coupling_size_MHz": 3.19, "highest_NQR_line_MHz": 0.956}, "Mo2": {"Vzz_1e21_V_per_m2": -8.47, "asymmetry": 0.0, "isotope": "95Mo", "quadrupole_coupling_size_MHz": 4.5, "highest_NQR_line_MHz": 1.35}, "Se1": {"Vzz_1e21_V_per_m2": -7.33, "asymmetry": 0.0}, "Se2": {"Vzz_1e21_V_per_m2": -9.95, "asymmetry": 0.0}, "S1": {"Vzz_1e21_V_per_m2": -5.79, "asymmetry": 0.0, "Vzz_axis": "along c", "isotope": "33S", "quadrupole_coupling_size_MHz": 9.72, "highest_NQR_line_MHz": 4.86}, "S2": {"Vzz_1e21_V_per_m2": -5.78, "asymmetry": 0.0, "Vzz_axis": "along c", "isotope": "33S", "quadrupole_coupling_size_MHz": 9.69, "highest_NQR_line_MHz": 4.85}}}, "structure": {"cell": {"a": 3.236, "c": 25.546}, "sites": [["W", "1a", 0, 0, 0], ["Mo", "1b", 0, 0, 0.5], ["Mo", "2h", "1/3", "2/3", 0.2501], ["Se", "2h", "1/3", "2/3", 0.0661], ["Se", "2h", "1/3", "2/3", 0.4342], ["S", "2g", 0, 0, 0.19], ["S", "2g", 0, 0, 0.3103]], "relaxed_in": "r²SCAN+rVV10", "starting_structure": "a calculated one from the Alexandria database"}, "ground_state": {"method": "r²SCAN+rVV10", "program": "dft", "energy_above_hull_meV_per_atom": 29, "magnetic_order": "none"}, "notes_on_the_results": {"notes": ["By Löwdin's projections, S1's p orbital along the axis of Vzz holds 1.55 electrons, and the two across it 1.39 each on average; S2's p orbital along the axis of Vzz holds 1.55 electrons, and the two across it 1.39 each on average. These counts move charge from anions to cations, so they compare only between sites with like neighbours, and to about 0.03 electron. In our tests an imbalance of under 0.2 electron followed the gradient poorly.", "The remaining notes are on the crystal's structure and ground state.", "The crystal's relaxation began in space group P3m1 with 12 atoms in the primitive cell, and ended within 0.03 Å of the higher symmetry of space group P-6m2.", "Another structure of this formula, one from the Materials Project in space group P3m1, lies 15 meV per atom below the crystal.", "At its size, the gap in r²SCAN+rVV10 is typically 20 to 40% too narrow, by our tests, and can be under half the real one."]}, "run_times": {"this_property": ["r²SCAN+rVV10 single point with electric field gradients (12 atoms, 288 k-points): 29 s on 4 vCPUs (AMD EPYC).", "r²SCAN+rVV10 single point (12 atoms, 288 k-points): 42 s on 4 vCPUs (AMD EPYC).", "Together these used 4.7 vCPU-minutes."]}}